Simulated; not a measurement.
{"formula": "EuHgPb", "space_group": "P6_3mc", "property": "electric field gradients and quadrupole couplings", "method": {"name": "r²SCAN", "program": "dft", "known_error": "These runs use the DFT code's usual PAW data, as the ground state did."}, "notes": ["The gradients are for atoms at rest. Vzz is the tensor's principal value of largest size. A coupling is the size of eQVzz/h, for the isotope's tabulated quadrupole moment Q (Stone, IAEA, INDC(NDS)-0833, 2021).", "Spin–orbit coupling is left out, which can move the gradients at and beside Eu, Hg and Pb. In our tests it moved some heavy elements' by next to nothing, and Bi's in Bi₂Se₃ by over half.", "We haven't compared a gradient at Eu with measurement, so the known error doesn't cover it.", "We haven't compared a gradient at Hg and Pb with measurement, so the known error doesn't cover it.", "The remaining notes are on the crystal's structure and ground state.", "r²SCAN puts Eu's filled 4f levels too high, which narrows the gap of a compound of divalent Eu or closes it, and its volume can be 5% too small.", "r²SCAN can choose the wrong magnetic order in a metal."], "caution": "Some of these results are doubtful; see the notes after them.", "values": {"sites": {"Eu": {"Vzz_1e21_V_per_m2": 1.13, "asymmetry": 0.15, "isotope": "151Eu", "quadrupole_coupling_size_MHz": 24.8, "highest_NQR_line_MHz": 7.4}, "Hg": {"Vzz_1e21_V_per_m2": 8.25, "asymmetry": 0.03, "Vzz_axis": "along c (towards a neighbouring Pb)", "isotope": "201Hg", "quadrupole_coupling_size_MHz": 77.2, "highest_NQR_line_MHz": 38.6}, "Pb": {"Vzz_1e21_V_per_m2": 5.13, "asymmetry": 0.13}}}, "structure": {"cell": {"a": 5.019, "c": 8.026}, "sites": [["Eu", "2a", 0, 0, 0], ["Hg", "2b", "1/3", "2/3", 0.1895], ["Pb", "2b", "1/3", "2/3", 0.7851]], "relaxed_in": "r²SCAN", "starting_structure": "a calculated one from the Materials Project"}, "ground_state": {"method": "r²SCAN", "program": "dft", "energy_above_hull_meV_per_atom": 0, "magnetic_order": "antiferromagnetic", "kind_of_order_is_decided_in_this_method": false}, "notes_on_the_results": {"notes": ["Among the atoms of Hg, Vzz lies along 2 different directions.", "At Eu and Pb, a coarser mesh of k-points may change the gradient by up to a quarter, or by 0.04 × 10²¹ V/m² where it is small.", "The gradients are those of the magnetic state, whose order, uneven filling of the orbitals or slight distortion can give a site a gradient or an asymmetry that the structure's symmetry forbids. Where it makes a site's atoms differ, the largest is given. Vzz runs from +1.06 to +1.13 at Eu and from +4.64 to +5.13 at Pb. An NQR line leaves out the hyperfine field of that order, which would split it.", "The remaining notes are on the crystal's structure and ground state.", "Learned potentials relaxed some other structures of this formula and put them higher, and DFT didn't calculate them, so one may still be lower.", "The magnetic order is undecided, since the lowest states are too close to rank with confidence.", "Spin–orbit coupling takes the ground state's density of states at the Fermi level from 0.17 to 0.23 per eV per atom."]}, "run_times": {"this_property": ["r²SCAN single point with electric field gradients (24 atoms, 288 k-points, spin-polarised): 8.6 min on 16 vCPUs (Intel Xeon).", "r²SCAN single point with electric field gradients on a coarser k-mesh as a check (24 atoms, 120 k-points, spin-polarised): 3.5 min on 16 vCPUs (Intel Xeon).", "Together these used 3.2 vCPU-hours."]}}